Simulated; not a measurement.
{"formula": "MnAlSi", "space_group": "I4mm", "property": "Seebeck coefficient against doping and temperature", "of": {"carriers": "holes"}, "method": {"name": "Boltzmann equation at a constant relaxation time, on r²SCAN's bands with spin–orbit coupling", "program": "The DFT code and BoltzTraP2 26.3.1", "known_error": "In our tests on 18 doped crystals with gaps under 1 eV in r²SCAN, it missed 76 measured coefficients by 24 μV/K in the median, and nine in ten by under 100."}, "notes": ["BoltzTraP2 interpolated the bands from 326 k-points that symmetry leaves distinct, and misses further points near the edges by about 1 meV.", "In an intermetallic compound of a transition metal, HSE06 can make the gap far too wide.", "Each mass is that of one parabolic band with as many holes and the same conductivity or Seebeck coefficient. Those are of the holes alone, and count the undoped crystal's own among them.", "While one sign of carrier conducts, the coefficient depends on how the relaxation time changes with energy, and not on its length. The second set of values has scattering in proportion to the density of states, which in doped crystals missed measurements by more, nearly always falling short, and sometimes had the wrong sign.", "Doping only moves the Fermi level in the static crystal's bands, which is crude at 10²¹ per cm³. Phonon drag and polarons are left out, and whether the crystal can be so doped or so heated isn't calculated.", "The remaining notes are on the crystal's structure and ground state.", "In an intermetallic compound, boride, carbide or silicide of a transition metal, the gap in r²SCAN can be too wide as well as too narrow."], "caution": "Some of these results are doubtful; see the notes after them.", "values": {"net_doping_per_cm3": [1e+18, 1e+19, 1e+20, 1e+21], "seebeck_coefficient_microvolt_per_K": {"300 K": [631, 433, 237, 64], "600 K": [675, 513, 316, 140], "900 K": [-43, 355, 384, 206]}, "seebeck_coefficient_with_scattering_by_density_of_states_microvolt_per_K": {"300 K": [598, 401, 212, 43], "600 K": [654, 472, 274, 80], "900 K": [192, 408, 317, 124]}, "seebeck_coefficient_by_axis_microvolt_per_K": {"a": {"300 K": [631, 433, 237, 63], "600 K": [688, 510, 314, 135], "900 K": [146, 434, 378, 197]}, "c": {"300 K": [570, 375, 193, 372], "600 K": [-73, 794, 622, 415], "900 K": [-614, -362, 564, 406]}}, "conductivity_over_relaxation_time_1e18_per_ohm_m_s": {"300 K": [0.022, 0.22, 2.1, 19], "600 K": [0.019, 0.18, 1.8, 16], "900 K": [0.14, 0.2, 1.4, 12]}, "conductivity_over_relaxation_time_by_axis_1e18_per_ohm_m_s": {"a": {"300 K": [0.032, 0.32, 3.2, 28], "600 K": [0.028, 0.27, 2.7, 23], "900 K": [0.16, 0.27, 2.0, 18]}, "c": {"300 K": [0.00019, 0.0018, 0.015, 0.12], "600 K": [0.00097, 0.0048, 0.05, 0.88], "900 K": [0.11, 0.059, 0.14, 1.7]}}, "undoped_seebeck_coefficient_microvolt_per_K": {"600 K": -80, "900 K": -108}, "undoped_seebeck_coefficient_with_scattering_by_density_of_states_microvolt_per_K": {"600 K": 272, "900 K": 140}, "undoped_seebeck_coefficient_by_axis_microvolt_per_K": {"a": {"600 K": 190, "900 K": 84}, "c": {"600 K": -927, "900 K": -624}}, "undoped_conductivity_over_relaxation_time_1e18_per_ohm_m_s": {"600 K": 0.0052, "900 K": 0.14}, "undoped_conductivity_over_relaxation_time_by_axis_1e18_per_ohm_m_s": {"a": {"600 K": 0.0059, "900 K": 0.16}, "c": {"600 K": 0.0038, "900 K": 0.12}}, "undoped_carriers_of_each_sign_per_cm3": {"600 K": 1.3e+17, "900 K": 4.5e+18}, "fermi_level_below_the_valence_band_top_eV": {"300 K": [-0.13, -0.07, 0.0, 0.12], "600 K": [-0.31, -0.19, -0.07, 0.09], "900 K": [-0.4, -0.33, -0.17, 0.03]}, "conductivity_mass_in_electron_masses": {"300 K": [1.3, 1.3, 1.3, 1.5], "600 K": [1.5, 1.5, 1.6, 1.8], "900 K": [2.0, 2.0, 2.0, 2.3]}, "seebeck_mass_in_electron_masses": {"300 K": [2.9, 2.9, 2.8, 2.2], "600 K": [2.7, 2.7, 2.7, 2.8], "900 K": [3.1, 3.1, 3.1, 3.4]}, "highest_power_factor_over_relaxation_time_1e10_W_per_m_K2_s": {"300 K": 14, "600 K": 31, "900 K": 52}, "doping_at_that_power_factor_per_cm3": {"300 K": 2e+20, "600 K": 1e+21, "900 K": 1e+21}, "seebeck_coefficient_at_that_power_factor_microvolt_per_K": {"300 K": 168, "600 K": 140, "900 K": 206}, "gap_of_these_bands_eV": 0.85}, "structure": {"cell": {"a": 2.998, "c": 7.925}, "sites": [["Mn", "2a", 0, 0, 0], ["Al", "2a", 0, 0, 0.3272], ["Si", "2a", 0, 0, 0.6419]], "relaxed_in": "r²SCAN", "starting_structure": "a calculated one from the Alexandria database"}, "ground_state": {"method": "r²SCAN", "program": "dft", "energy_above_hull_meV_per_atom": 30, "magnetic_order": "none"}, "notes_on_the_results": {"notes": ["The undoped crystal's own electrons and holes change the coefficient by 10 μV/K or more up to 10¹⁸ per cm³ at 600 K and up to 10¹⁹ at 900 K, and the second set's often at heavier doping and lower temperature too. Those values, of which some even have their sign reversed, hang on the gap, and on giving electrons and holes the same relaxation time. HSE06 gives these bands a gap of 2.00 eV.", "The bands have a gap of 0.85 eV, against a gap of 0.87 eV without spin–orbit coupling.", "Within 0.3 eV of their top, the valence bands have maxima at the zone-boundary point k = (0, 0, 1) (one valley) and at a point near k = (0.38, 0, 1) (4 valleys, 0.22 eV lower). Here k is in the reciprocal axes of the conventional cell. Valleys with a barrier of under 15 meV between them count as one.", "The undoped values hang on the gap, and the coefficient above all on the assumption that electrons and holes have the same relaxation time. At 600 and 900 K the two sets disagree even in its sign, so the bands alone don't settle it. At 300 K the gap is too wide for the sums to give them.", "The values without an axis are for grains of all orientations side by side. It can conduct under 5% as well along c as it does at best, so the coefficient there is of little use, and a few carriers of the other sign can set it.", "The highest power factor is sought among the dopings of 10¹⁷ to 10²¹ per cm³ that give the coefficient the carriers' own sign, and leave the Fermi level within 0.5 eV of the gap. At 600 and 900 K it is still rising at one of those limits.", "The remaining notes are on the crystal's structure and ground state.", "The crystal lies 30 meV per atom above another structure of this formula, one from our own calculations in space group P4/nmm."]}, "run_times": {"this_property": ["r²SCAN+SOC single point with band energies, 3 runs (3 atoms, 512 k-points): from 10 s (bands at 108 k-points) to 17 s (bands at 195 k-points) on 4 vCPUs (AMD EPYC), summing to 38 s.", "BoltzTraP2, band interpolation and Boltzmann transport (3 atoms, 12 bands, 326 irreducible k-points): 17 s on 4 vCPUs (AMD EPYC).", "BoltzTraP2, band interpolation and search for valleys (3 atoms, 12 bands, 326 irreducible k-points): 8 s on 4 vCPUs (AMD EPYC).", "Together these used 4.2 vCPU-minutes."]}}